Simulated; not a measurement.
{"formula": "La2CoGa", "space_group": "Cmcm", "property": "electric field gradients and quadrupole couplings", "method": {"name": "r²SCAN", "program": "dft", "known_error": "In our tests on 74 crystals, 83 quadrupole couplings of various elements lay typically 10% from the measured ones, and within 25% four times in five, though small ones can be far off."}, "notes": ["The gradients are for atoms at rest. Vzz is the tensor's principal value of largest size. A coupling is the size of eQVzz/h, for the isotope's tabulated quadrupole moment Q (Stone, IAEA, INDC(NDS)-0833, 2021). A site's number counts its element's sites in the structure's order.", "The remaining notes are on the crystal's structure and ground state.", "r²SCAN puts the magnetic metals Cr, Fe and Co too low in energy beside many of their compounds, so one that has been made can seem unstable, most of all where that element is among its competing phases."], "caution": "Some of these results are doubtful; see the notes after them.", "values": {"sites": {"La1": {"Vzz_1e21_V_per_m2": 34.6, "asymmetry": 0.3, "isotope": "139La", "quadrupole_coupling_size_MHz": 172, "highest_NQR_line_MHz": 36.6}, "La2": {"Vzz_1e21_V_per_m2": 10.6, "asymmetry": 0.51, "isotope": "139La", "quadrupole_coupling_size_MHz": 52.6, "highest_NQR_line_MHz": 11.0}, "Co": {"Vzz_1e21_V_per_m2": 4.98, "asymmetry": 0.04, "isotope": "59Co", "quadrupole_coupling_size_MHz": 50.6, "highest_NQR_line_MHz": 10.8}, "Ga": {"Vzz_1e21_V_per_m2": -6.01, "asymmetry": 0.81, "Vzz_axis": "along b (towards a neighbouring Co)", "isotope": "69Ga", "quadrupole_coupling_size_MHz": 24.8, "highest_NQR_line_MHz": 13.7}}}, "structure": {"cell": {"a": 5.298, "b": 11.02, "c": 6.816}, "sites": [["La", "4a", 0, 0, 0], ["La", "4c", 0, 0.3149, 0.25], ["Co", "4c", 0, 0.8304, 0.25], ["Ga", "4c", 0, 0.6153, 0.25]], "relaxed_in": "r²SCAN", "starting_structure": "a calculated one from the Alexandria database"}, "ground_state": {"method": "r²SCAN", "program": "dft", "energy_above_hull_meV_per_atom": 139, "magnetic_order": "none"}, "notes_on_the_results": {"notes": ["By Löwdin's projections, Ga's p orbital along the axis of Vzz holds 0.84 electrons, and the two across it 0.77 each on average. These counts move charge from anions to cations, so they compare only between sites with like neighbours, and to about 0.03 electron. In our tests an imbalance of under 0.2 electron followed the gradient poorly.", "At La1, La2 and Co, a coarser mesh of k-points may change the gradient by up to a quarter, or by 0.04 × 10²¹ V/m² where it is small.", "Where the asymmetry is near 1, Vzz's sign and axis say little."]}, "run_times": {"this_property": ["r²SCAN single point with electric field gradients, 2 runs (8 atoms): 27 s (960 k-points) and 32 s (1,920 k-points) on 16 vCPUs (Intel Xeon).", "r²SCAN single point (8 atoms, 480 k-points): 77 s on 4 vCPUs (Intel Xeon).", "Together these used 21 vCPU-minutes."]}}